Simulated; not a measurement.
{"subject": "a clean grain boundary", "material": "Cu (fcc)", "boundary": "Σ13 (510)[001] symmetric tilt boundary", "method": "Plane-wave PAW DFT in our DFT code, at 0 K, without vibrations or spin–orbit coupling. The cell is a periodic bicrystal of 68 atoms, with two equivalent boundaries about 12 Å apart. r²SCAN relaxed its atoms (to 0.01 eV/Å, from a shaken start in place of the program's test for saddles) and its third vector, with the other two held at r²SCAN's bulk lattice. The boundary's energy is the bicrystal's excess over the perfect crystal, on the same k-points in the plane. The work of separation is the energy to part one boundary into two faces in the same repeat, so it has no plastic work and no larger reconstruction. The faces are as the cut leaves them, and may keep part of the boundary. r²SCAN relaxed the faces on a coarser mesh, and their energy is on the bicrystal's. The values in PBEsol and RPBE are single points on r²SCAN's structures, scaled evenly to each method's own bulk volume. The bicrystal's mesh has 140 k-points, a Gaussian smearing of 0.15 eV is extrapolated to none, and the smooth cutoff's middle is 450 eV in r²SCAN, 450 eV in PBEsol and 450 eV in RPBE. The search for lower electronic states was on for these energies.", "search": "Potentials only proposed the structures. 1,031 trials, many with annealing, varied the grains' slide and the boundary's number of atoms, in repeats of up to 3 coincidence cells. Most ran on the learned potential NEP89, and the learned potential PET-MAD ranked the best. The first two searches, which were independent, ended on the same energy. r²SCAN relaxed 7 candidates, and this is the lowest that ended soundly, or the simplest within 0.003 J/m² plus 0.7% of it. The cut is the weakest that the potential found among 54 flat and wavy ones.", "lab_check": "This sort missed its lab check, of clean boundaries in metals. The median of three of our higher-energy boundaries stood for a polycrystal. The energies were measured hot, and ours are at 0 K. Works of separation are unchecked.", "our_tests": "These are of samples from all our crystals. Of 62 boundaries searched again, about three times as long and from other seeds, 4 fell by 3 to 5% in energy and no other by over 1%. In 30, grains 1.7 times as thick changed the energy by 1.3% on average (at most 6.5%), and the excess volume by 0.03 Å (10% of its mean). Relaxing 13 again, with no symmetry and the program's own tolerances and test for saddles, left 12 within 0.5%, while one grain of the other transformed. On six, VASP's r²SCAN was within 3% of our DFT code's in the work of separation, and in the energy within 4%, or 0.003 J/m² for a twin of 0.02.", "geometry": {"relation": "The upper grain is the lower one turned by 180° about the boundary's normal.", "disorientation_deg": 22.6, "lower_grain's_directions": {"x": "[001]", "y": "[1-50]"}, "r²SCAN_lattice_constants_A": [3.576, 3.576, 3.576], "in_series": ["symmetric tilt about [001], at 22.6° (the tilt angle, which is 0° on (100))"]}, "boundary_energy_J_m2": {"r²SCAN": 0.942, "PBEsol": 0.985, "RPBE": 0.77}, "work_of_separation_J_m2": {"r²SCAN": 2.78, "PBEsol": 2.92, "RPBE": 1.92}, "agreement": "The methods agree on the sign of the boundary's energy, and span 23% of r²SCAN's value. The methods agree on the sign of the work of separation, and span 36% of r²SCAN's value.", "r²SCAN_form": {"about": "A bond joins atoms within 3.05 Å. An atom is disturbed if its nearest shells, of twelve or more atoms, lie, as a root mean square, over a tenth of the shortest bond from their places in either grain. A hole's radius is the distance from its middle to the nearest nucleus. Counts are for one boundary.", "excess_volume_A3_per_A2": 0.22, "repeat_in_coincidence_cells": 1, "repeat's_area_A2": 32.6, "the_boundary's_plane_is": "a mirror", "disturbed_atoms_per_nm2": 30.7, "net_bonds_missing_per_nm2": 6.1, "bonds_cut_in_separation_per_nm2": 61.4, "shortest_distances_A": {"bicrystal": {"Cu–Cu": 2.31}, "bulk": {"Cu–Cu": 2.53}}, "roomiest_hole's_radius_A": {"bicrystal": 2.04, "bulk": 1.79}}, "r²SCAN_sites": {"about": "The 11 most disturbed of the boundary's unlike sites, and then the bulk's.", "columns": ["element", "height_over_the_boundary_A", "in_each_repeat", "bonds", "shortest_bond_A", "mean_bond_A", "voronoi_volume_A3", "bader_charge_e"], "rows": [["Cu", 1.16, 2, 10, 2.31, 2.48, 11.9, -0.05], ["Cu", 0.0, 1, 10, 2.37, 2.41, 10.6, -0.08], ["Cu", 0.0, 1, 14, 2.56, 2.79, 14.6, 0.12], ["Cu", 0.0, 1, 12, 2.56, 2.61, 12.6, 0.01], ["Cu", 1.52, 2, 12, 2.37, 2.55, 11.7, 0.02], ["Cu", 0.0, 1, 12, 2.46, 2.52, 11.4, 0.0], ["Cu", 2.24, 2, 12, 2.36, 2.59, 12.0, -0.01], ["Cu", 2.75, 2, 12, 2.42, 2.55, 11.6, -0.01], ["Cu", 1.9, 2, 12, 2.42, 2.57, 11.9, -0.01], ["Cu", 1.77, 2, 12, 2.38, 2.53, 11.4, 0.01], ["Cu", 3.15, 2, 12, 2.44, 2.53, 11.4, 0.01], ["Cu", "bulk", null, 12, 2.53, 2.53, 11.4, 0.0]]}, "r²SCAN_other_forms": [{"repeat_in_coincidence_cells": 2, "boundary_energy_J_m2": 0.96, "excess_volume_A3_per_A2": 0.22}, {"repeat_in_coincidence_cells": 3, "boundary_energy_J_m2": 0.97, "excess_volume_A3_per_A2": 0.2}], "r²SCAN_structure": {"about": "The relaxed bicrystal, in Cartesian Å. One boundary lies at z = 12.14, and the other at about 0.", "cell": [[3.576, 0.0, 0.0], [0.0, 9.116, 0.0], [0.0, 0.0, 24.288]], "atoms": ["Cu 2.68 0.61 0.00", "Cu 0.89 7.96 0.00", "Cu 2.68 6.13 0.00", "Cu 0.89 4.29 0.00", "Cu 2.68 2.72 1.16", "Cu 0.89 0.92 1.52", "Cu 2.68 8.12 1.77", "Cu 0.89 6.40 1.90", "Cu 2.68 4.81 2.24", "Cu 0.89 3.08 2.75", "Cu 2.68 1.21 3.15", "Cu 0.89 8.51 3.49", "Cu 2.68 6.79 3.81", "Cu 0.89 5.12 4.11", "Cu 2.68 3.38 4.45", "Cu 0.89 1.59 4.83", "Cu 2.68 8.91 5.21", "Cu 0.89 7.16 5.59", "Cu 2.68 5.42 5.92", "Cu 0.89 3.69 6.22", "Cu 2.68 1.96 6.55", "Cu 0.89 0.20 6.93", "Cu 2.68 7.53 7.32", "Cu 0.89 5.73 7.69", "Cu 2.68 4.00 8.03", "Cu 0.89 2.33 8.34", "Cu 2.68 0.60 8.66", "Cu 0.89 7.90 8.99", "Cu 2.68 6.04 9.40", "Cu 0.89 4.31 9.90", "Cu 2.68 2.72 10.24", "Cu 0.89 0.99 10.38", "Cu 2.68 8.20 10.63", "Cu 0.89 6.40 10.99", "Cu 0.89 8.51 12.14", "Cu 2.68 1.15 12.14", "Cu 0.89 2.99 12.14", "Cu 2.68 4.83 12.14", "Cu 0.89 6.40 13.30", "Cu 2.68 8.20 13.66", "Cu 0.89 0.99 13.91", "Cu 2.68 2.72 14.05", "Cu 0.89 4.31 14.39", "Cu 2.68 6.04 14.89", "Cu 0.89 7.90 15.30", "Cu 2.68 0.60 15.63", "Cu 0.89 2.33 15.95", "Cu 2.68 4.00 16.26", "Cu 0.89 5.73 16.59", "Cu 2.68 7.53 16.97", "Cu 0.89 0.20 17.36", "Cu 2.68 1.96 17.74", "Cu 0.89 3.69 18.07", "Cu 2.68 5.42 18.36", "Cu 0.89 7.16 18.70", "Cu 2.68 8.91 19.08", "Cu 0.89 1.59 19.46", "Cu 2.68 3.38 19.84", "Cu 0.89 5.12 20.18", "Cu 2.68 6.79 20.48", "Cu 0.89 8.51 20.80", "Cu 2.68 1.21 21.13", "Cu 0.89 3.08 21.54", "Cu 2.68 4.81 22.04", "Cu 0.89 6.40 22.39", "Cu 2.68 8.12 22.52", "Cu 0.89 0.92 22.77", "Cu 2.68 2.72 23.13"]}, "run_times": ["search for the boundary's low forms, on the learned potential NEP89 (in LAMMPS) and the learned potential PET-MAD, 2 runs: 448 to 487 s each on 16 vCPUs (AMD EPYC).", "r²SCAN relaxation of the bulk, in our DFT code (1 atoms): 13 s on 16 vCPUs (AMD EPYC).", "r²SCAN relaxation of one form of the boundary, with single points of it and of the perfect crystal, in our DFT code, 3 runs (68 atoms): 181 to 202 s each on 16 vCPUs (AMD EPYC).", "r²SCAN relaxation of one form of the boundary, with single points of it and of the perfect crystal, in our DFT code, 4 runs (134 to 206 atoms): 174 to 468 s each on 32 vCPUs (AMD EPYC).", "search for the boundary's lowest vacancy and self-interstitial, on the search's potentials (204 atoms): 175 s on 16 vCPUs (AMD EPYC).", "r²SCAN relaxation of the boundary's supercell, in our DFT code, 4 runs (202 to 206 atoms): 53 to 259 s each on 16 vCPUs (AMD EPYC).", "search for the weakest cut, on the learned potential PET-MAD (68 atoms): 54 s on 16 vCPUs (AMD EPYC).", "r²SCAN relaxation and single point of the cleaved cell, in our DFT code (68 atoms): 576 s on 16 vCPUs (AMD EPYC).", "r²SCAN single points of the bicrystal and the perfect crystal, in our DFT code (68 atoms): 840 s on 16 vCPUs (AMD EPYC).", "PBEsol relaxation of the bulk, in our DFT code (1 atoms): 12 s on 16 vCPUs (AMD EPYC).", "PBEsol single points of the bicrystal and the perfect crystal, in our DFT code (68 atoms): 493 s on 16 vCPUs (AMD EPYC).", "PBEsol single point of the cleaved cell, in our DFT code (68 atoms): 277 s on 16 vCPUs (AMD EPYC).", "RPBE relaxation of the bulk, in our DFT code (1 atoms): 13 s on 16 vCPUs (AMD EPYC).", "RPBE single points of the bicrystal and the perfect crystal, in our DFT code (68 atoms): 492 s on 16 vCPUs (AMD EPYC).", "RPBE single point of the cleaved cell, in our DFT code (68 atoms): 281 s on 16 vCPUs (AMD EPYC).", "r²SCAN single points of the bicrystal and the perfect crystal, in our DFT code, 2 runs (138 to 206 atoms): 844 to 1,162 s each on 32 vCPUs (AMD EPYC)."]}